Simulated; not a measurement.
{"formula": "Ba2CrCl6", "space_group": "P2_1/c", "property": "orbital make-up of the electronic states", "method": {"name": "r²SCAN+U+rVV10 (U = 1 eV on Cr), with Löwdin's projections of the states", "program": "our DFT code", "known_error": "In our tests on eleven compounds of Cr to Ni, VASP's U, which acts on other orbitals than our DFT code's, gave the d states 1 to 9 points more of the valence edge, in one made the lowest empty state another band's, and moved the d states' centre up by up to 0.4 eV and the anion's p down by up to 0.6 in the five where those were compared, while another choice of orbitals often changes a share by 10 to 60% of itself."}, "notes": ["Our DFT code projects the states on free atoms' orbitals, made orthogonal by Löwdin's method, and our own script averages over energy, so counts and shares are approximate.", "A shell's centre is the mean energy of the middle 80% of its filled states, over all its element's atoms, and its marks are the means around their 10% and 90% points. Its count includes its share of the bonds, so a formally empty shell has one too.", "Energies are from the valence-band top, and states are counted down to −17 eV. A shell may have gaps between its marks, so its centre is a mean and needn't be a level. Weight in a distant band can pull a mark far out, and the centre too.", "The U lowers the filled states of the shell that it acts on and raises the empty ones, so these figures depend on its size.", "The shares of the highest filled and the lowest empty state are means over any states that are degenerate with them. Those within 0.3 eV can differ, since a flatter band nearby can outweigh that state.", "The rest of the states lies in shells that aren't named, such as most elements' outer s, or in no orbital, as between the atoms. Most metals' empty p shells aren't projected on, so their neighbours' counts and shares take in part of that weight.", "The empty d shell of Ba is projected on for the shares, and not for the counts.", "The d shell of Ba is wide enough to take in part of the neighbours' states, so its weight in the filled states can be too high.", "These states are calculated without spin–orbit coupling, which would split Ba 5p.", "The remaining notes are on the crystal's structure and ground state.", "In our tests on five chlorides and bromides, the gap in r²SCAN with a U was up to 1.5 eV too narrow.", "r²SCAN+U+rVV10 can choose the wrong magnetic order, or give one to a crystal that really has none."], "caution": "The crystal's structure or ground state is in some doubt; see the notes after the results.", "structure": {"cell": {"a": 6.395, "b": 8.212, "c": 11.278, "beta": 122.89}, "sites": [["Ba", "4e", 0.2902, 0.1111, 0.7366], ["Cr", "2a", 0, 0, 0], ["Cl", "4e", 0.161, 0.0187, 0.2466], ["Cl", "4e", 0.2163, 0.6914, 0.0525], ["Cl", "4e", 0.3597, 0.1514, 0.0409]], "relaxed_in": "r²SCAN+U+rVV10 (U = 1 eV on Cr)", "starting_structure": "a calculated one from the Alexandria database"}, "values": {"filled_shells": {"Ba 5p": {"electrons_per_atom": 6.0, "centre_eV": -12.69, "lower_mark_eV": -13.0, "upper_mark_eV": -12.5}, "Cr 3d": {"electrons_per_atom": 4.6, "centre_eV": -1.99, "lower_mark_eV": -4.7, "upper_mark_eV": -0.3}, "Cl 3p": {"electrons_per_atom": 5.7, "centre_eV": -3.57, "lower_mark_eV": -4.8, "upper_mark_eV": -2.5}}, "shares_within_0.3_eV_of_the_valence_band_top_percent": {"Cr 3d": 68, "Cl 3p": 26, "Ba 5d": 1, "the rest": 4}, "shares_within_0.3_eV_of_the_conduction_band_bottom_percent": {"Cr 3d": 70, "Cl 3p": 24, "Ba 5d": 1, "the rest": 6}, "shares_of_the_highest_filled_state_percent": {"Cr 3d": 66, "Cl 3p": 28, "Ba 5d": 1, "the rest": 4}, "shares_of_the_lowest_empty_state_percent": {"Cr 3d": 71, "Cl 3p": 23, "the rest": 6}, "other_spins_edge_below_the_valence_band_top_eV": 2.27, "other_spins_edge_above_the_conduction_band_bottom_eV": 1.63, "top_and_bottom_have_opposite_spins": false}, "ground_state": {"method": "r²SCAN+U+rVV10", "program": "our DFT code", "energy_above_hull_meV_per_atom": 1, "magnetic_order": "ferromagnetic", "kind_of_order_is_decided_in_this_method": false}, "notes_on_the_results": {"notes": ["The highest energy at which Ba 5p holds most of the states is −12.30 eV, and the next band begins 6.80 eV above that.", "The remaining notes are on the crystal's structure and ground state.", "The magnetic order is undecided, since the lowest states are too close to rank with confidence.", "The electrons with a U may settle in several states, and this is the lowest that a search found in this cell."]}, "run_times": {"this_property": ["Our DFT code, r²SCAN+U+rVV10 single point with density of states, 2 runs (18 atoms, 36 k-points, 378-point k-mesh for the density of states, spin-polarised): 75 s to 2.0 min each on 16 vCPUs.", "Of these, the runs added for the analysis of the shells (methods run: r²SCAN+U+rVV10) used 32 vCPU-minutes.", "Of these, the runs added for the analysis of the band edges (methods run: r²SCAN+U+rVV10) used 20 vCPU-minutes.", "A calculation may also rest on runs that weren't added for it."]}}